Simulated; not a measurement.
{"formula": "Ca2CuZn", "space_group": "R3m", "property": "electric field gradients and quadrupole couplings", "method": {"name": "r²SCAN+rVV10", "program": "dft", "known_error": "In our tests on 74 crystals, 83 quadrupole couplings of various elements lay typically 10% from the measured ones, and within 25% four times in five, though small ones can be far off."}, "notes": ["The gradients are for atoms at rest. Vzz is the tensor's principal value of largest size. A coupling is the size of eQVzz/h, for the isotope's tabulated quadrupole moment Q (Stone, IAEA, INDC(NDS)-0833, 2021). A site's number counts its element's sites in the structure's order."], "caution": "Some of these results are doubtful; see the notes after them.", "structure": {"cell": {"a": 4.213, "c": 21.351}, "sites": [["Ca", "3a", 0, 0, 0], ["Ca", "3a", 0, 0, 0.1776], ["Cu", "3a", 0, 0, 0.4217], ["Zn", "3a", 0, 0, 0.7556]], "relaxed_in": "r²SCAN+rVV10", "starting_structure": "a calculated one from the Alexandria database"}, "values": {"sites": {"Ca1": {"Vzz_1e21_V_per_m2": 0.15, "asymmetry": 0.0, "isotope": "43Ca", "quadrupole_coupling_size_MHz": 0.148, "highest_NQR_line_MHz": 0.032}, "Ca2": {"Vzz_1e21_V_per_m2": 0.2, "asymmetry": 0.0, "isotope": "43Ca", "quadrupole_coupling_size_MHz": 0.194, "highest_NQR_line_MHz": 0.042}, "Cu": {"Vzz_1e21_V_per_m2": 3.63, "asymmetry": 0.0, "Vzz_axis": "along c", "isotope": "63Cu", "quadrupole_coupling_size_MHz": 19.3, "highest_NQR_line_MHz": 9.65}, "Zn": {"Vzz_1e21_V_per_m2": 5.83, "asymmetry": 0.0, "isotope": "67Zn", "quadrupole_coupling_size_MHz": 17.2, "highest_NQR_line_MHz": 5.16}}}, "ground_state": {"method": "r²SCAN+rVV10", "program": "dft", "energy_above_hull_meV_per_atom": 20, "magnetic_order": "none"}, "notes_on_the_results": {"notes": ["By Löwdin's projections, Cu's d orbitals hold 9.79 electrons, and dxy + dx²−y² − (dxz + dyz)/2 − dz² is −0.01, with z along the axis of Vzz. These counts move charge from anions to cations, so they compare only between sites with like neighbours, and to about 0.03 electron. A positive imbalance makes Vzz more positive, but uneven p orbitals, which aren't counted, often outweigh it.", "At Ca1, Ca2 and Zn, a coarser mesh of k-points may change the gradient by up to a quarter, or by 0.04 × 10²¹ V/m² where it is small.", "The remaining notes are on the crystal's structure and ground state.", "Another structure of this formula, one from OQMD in space group Amm2, lies 14 meV per atom below the crystal."]}, "run_times": {"this_property": ["r²SCAN+rVV10 single point with electric field gradients, 2 runs (4 atoms): 25 s (4,000 k-points) and 39 s (10,584 k-points) on 16 vCPUs (Intel Xeon).", "r²SCAN+rVV10 single point (4 atoms, 2,048 k-points): 72 s on 4 vCPUs (Intel Xeon).", "Together these used 22 vCPU-minutes."]}}